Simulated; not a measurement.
{"formula": "NaPrO2", "space_group": "I4_1/amd", "property": "infrared spectrum", "method": {"name": "r²SCAN, from the harmonic vibrations at Γ and the Born charges", "program": "our DFT code", "known_error": "In our tests of r²SCAN on 200 measured infrared and Raman lines of 41 crystals, half of the frequencies were within 1.6% and nine in ten within 7%, soft ones worst, but no intensity was compared with a measurement; none of those tests used our PAW files with 4f in the core."}, "notes": ["Only a few kinds of bond are examined in naming a mode's motion, so it may also stretch others.", "The lines are at their harmonic, transverse frequencies. Stability away from Γ wasn't calculated. Intensities are areas, averaged over directions and for a mole of the formula as it's written. A relative one has the largest as 100, and is null where symmetry forbids the line. Brackets give the direction of the field that is absorbed. Only the main shares of the kinetic energy are given.", "The remaining notes are on the crystal's structure and ground state.", "Pr is calculated as trivalent, with its 4f electrons held in the core, so their moment and levels are left out. Its PAW file is pslibrary's, regenerated with an added f projector that was set by agreement with VASP.", "Pr's filled 4f level can really lie above the anions' bands, and narrow the gap greatly.", "The gap in r²SCAN is usually too narrow, unless a real 4f level lies inside it."], "caution": "Some of these results are doubtful; see the notes after them.", "values": {"infrared_active_lines": 5, "strongest_line_cm-1": 343, "its_intensity_km_per_mol": 1016, "total_intensity_km_per_mol": 2972, "highest_polar_longitudinal_frequency_cm-1": 568, "lines": [{"frequency_cm-1": 80, "symmetry": "A2u (∥ c)", "relative_intensity": 11, "raman_active": false, "kinetic_energy": "Na 87%"}, {"frequency_cm-1": 86, "symmetry": "B1g", "relative_intensity": null, "raman_active": true, "kinetic_energy": "Na 87%"}, {"frequency_cm-1": 114, "symmetry": "Eg", "relative_intensity": null, "raman_active": true, "kinetic_energy": "Pr 84%"}, {"frequency_cm-1": 194, "symmetry": "B1g", "relative_intensity": null, "raman_active": true, "kinetic_energy": "Pr 92%"}, {"frequency_cm-1": 204, "symmetry": "Eg", "relative_intensity": null, "raman_active": true, "kinetic_energy": "O 47%, Na 38%"}, {"frequency_cm-1": 217, "symmetry": "Eu (⊥ c)", "relative_intensity": 9, "raman_active": false, "kinetic_energy": "Na 63%, Pr 23%"}, {"frequency_cm-1": 250, "symmetry": "Eg", "relative_intensity": null, "raman_active": true, "kinetic_energy": "Na 52%, O 47%", "motion": "stretches Na–O"}, {"frequency_cm-1": 260, "symmetry": "A2u (∥ c)", "relative_intensity": 74, "raman_active": false, "kinetic_energy": "O 77%, Pr 21%", "motion": "stretches Pr–O"}, {"frequency_cm-1": 261, "symmetry": "Eu (⊥ c)", "relative_intensity": 99, "raman_active": false, "kinetic_energy": "O 72%, Na 25%", "motion": "stretches Na–O"}, {"frequency_cm-1": 343, "symmetry": "Eu (⊥ c)", "relative_intensity": 100, "raman_active": false, "kinetic_energy": "O 98%", "motion": "stretches Pr–O"}, {"frequency_cm-1": 362, "symmetry": "A1g", "relative_intensity": null, "raman_active": true, "kinetic_energy": "O 100%", "motion": "stretches Pr–O"}, {"frequency_cm-1": 369, "symmetry": "B1g", "relative_intensity": null, "raman_active": true, "kinetic_energy": "O 92%", "motion": "stretches Pr–O"}, {"frequency_cm-1": 385, "symmetry": "B2u", "relative_intensity": null, "raman_active": false, "kinetic_energy": "O 100%", "motion": "stretches Pr–O"}, {"frequency_cm-1": 386, "symmetry": "Eg", "relative_intensity": null, "raman_active": true, "kinetic_energy": "O 99%", "motion": "stretches Pr–O"}]}, "structure": {"origin_choice": 2, "cell": {"a": 4.784, "c": 11.135}, "sites": [["Na", "4a", 0, 0.75, 0.125], ["Pr", "4b", 0, 0.25, 0.375], ["O", "8e", 0, 0.25, 0.156]], "relaxed_in": "r²SCAN", "starting_structure": "a calculated one from the Materials Project"}, "ground_state": {"method": "r²SCAN", "program": "our DFT code", "energy_above_hull_meV_per_atom": 0, "magnetic_order_without_4f_moments": "none"}, "repeats": [{"of": "the infrared spectrum", "report": ["Where the record gives no value, any figure that this repeat has for it isn't a value either.", "The force constants were calculated again, by displacements in VASP with r²SCAN, on the first calculation's structure, with no atom relaxed again. The highest mode lies at 382 cm⁻¹. The line at 343 cm⁻¹ moves to 337. The strengths rest on Born charges from finite fields in VASP with r²SCAN. The strongest line, at 264 cm⁻¹ and of symmetry Eu, has 1073 km/mol for each formula unit. All the infrared modes together have 2960, or 46.46 km/mol for each Å³. The strongest has 36% of the whole spectrum's strength. The next, at 337 cm⁻¹, is 85% as strong as the strongest, so a small error could make them change places.", "The f projector that our DFT code uses for Pr was set by agreement with VASP, so the two codes aren't wholly independent here."]}], "notes_on_the_results": {"notes": ["By symmetry, the optical modes are A1g + 3B1g + 4Eg, seen in Raman spectra alone; 2A2u + 3Eu, seen in infrared spectra alone; and B2u, seen in neither.", "The second strongest line, at 261 cm⁻¹, is 99% as strong as the strongest, so a small error could make them change places.", "The Born charges, as means over directions and each element's atoms, are 1.05 for Na, 3.89 for Pr and −2.47 for O. A line's dipole needn't follow from the mean Born charges, since their principal values run from −3.58 to −1.41 for O.", "The remaining notes are on the crystal's structure and ground state.", "Learned potentials relaxed some other structures of this formula and put them higher, and DFT didn't calculate them, so one may still be lower."]}, "run_times": {"this_property": ["Our DFT code, r²SCAN DFPT Γ-point phonons, permittivity and Born charges with their ground state (8 atoms, 75 k-points, 144-point k-mesh for the field's response in a reduced basis, 384-point k-mesh for the sum of the electric susceptibility): 3.3 min on 4 vCPUs (AMD EPYC)."]}}